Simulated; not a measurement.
{"formula": "Y4PS2", "space_group": "C2/m", "property": "relaxed structure and formation energy", "method": {"name": "r²SCAN", "program": "dft", "known_error": "On compounds other than oxides and halides in our tests, it missed measured formation enthalpies by 0.06 eV per atom and volumes by 1.6% on average. Its competing phases and elements may have used any of our builds. Put on one zero, their energies agreed within 0.13 meV per atom in nine of ten, but about one magnetic run in fifty ended in another state."}, "notes": ["A learned potential took the relaxation's first steps, and DFT finished it. No distortion of lower symmetry was looked for, except any that an order of spins or orbitals brings, so the crystal may be unstable against one.", "The hull is built from a list of measured and predicted phases of these elements, in the same method. Most of those were relaxed by a learned potential and then loosely by DFT, which in a few left the potential's cell as it was.", "In our tests the cohesive energies of 22 transition metals missed by 0.4 eV per atom on average, and a compound carries its elements' errors in proportion.", "The states at the Fermi level are averaged over about 0.1 eV.", "A label such as Y1 counts that element's sites, in the structure's order.", "The formation energy is relative to hcp Y (ferromagnetic in r²SCAN, unlike the real metal; the moments lower that metal by about 40 meV per Y atom), black P (measured enthalpies usually start from red P or else from white P, which lies higher) and orthorhombic S₈.", "Our list of phases has no other structure of this formula, so none was compared."], "structure": {"cell": {"a": 14.663, "b": 3.894, "c": 6.633, "beta": 116.68}, "sites": [["Y", "4i", 0.123, 0, 0.4532], ["Y", "4i", 0.3767, 0, 0.038], ["P", "2a", 0, 0, 0], ["S", "4i", 0.2578, 0, 0.2604]], "relaxed_in": "r²SCAN", "before_relaxation": {"source": "a calculated one from the Alexandria database", "space_group": "C2/m", "cell": {"a": 14.637, "b": 3.899, "c": 6.646, "beta": 116.57}, "sites": [["Y", "4i", 0.1229, 0, 0.4537], ["Y", "4i", 0.3757, 0, 0.0361], ["P", "2a", 0, 0, 0], ["S", "4i", 0.2579, 0, 0.2614]]}}, "values": {"formation_energy_eV_per_atom": -1.776, "energy_above_hull_meV_per_atom": 105, "cohesive_energy_eV_per_atom": 5.46, "band_gap_eV": 0.0, "states_at_fermi_level_per_eV_per_atom": 0.44, "unenhanced_sommerfeld_coefficient_mJ_per_K2_per_mol_of_atoms": 1.03, "density_g_per_cm3": 4.42, "volume_Å3_per_atom": 24.17, "magnetic_order": "none", "dimensions_of_bonding": 3, "is_polar": false, "nearest_neighbours_Å": {"Y–P": 2.72, "Y–S": 2.73}, "neighbours": {"Y1": "1 P at 2.72 Å and 3 S (2 at 2.73 and 1 at 2.79 Å) [YPS₃, all to one side, with angles of 75, 87, 91 and 132°]", "Y2": "3 S (1 at 2.74 and 2 at 2.84 Å) and 2 P at 2.74 Å", "P": "6 Y (2 at 2.72 and 4 at 2.74 Å)", "S": "6 Y at 2.73 to 2.84 Å"}, "shortest_distances_of_other_pairs_Å": {"Y–Y": 3.8}, "lowest_mixture_of_other_formulas": [{"formula": "Y3PS2", "space_group": "Immm", "share_of_atoms": 0.857, "formation_energy_eV_per_atom": -2.194, "structure_is_from": "Alexandria"}, {"formula": "Y", "share_of_atoms": 0.143}], "energy_above_that_mixture_meV_per_atom": 105}, "notes_on_the_results": {"notes": ["Through its 1 P and 3 S, Y1 shares edges with 5 Y, and corners with 10 Y (Y–S/P–Y 91 to 180°). Through its 2 P and 3 S, Y2 shares edges with 8 Y, and corners with 9 Y (Y–S/P–Y 91 to 180°).", "No lower state came from starting with parallel spins."]}, "run_times": {"relaxation_and_ground_state": ["The learned potential PET-MAD, first guess at the structure, which DFT may not use (7 atoms): 18 s on 4 vCPUs (AMD EPYC).", "r²SCAN single point, 5 runs (7 atoms): from 9 s (192 k-points, light settings) to 26 s (192 k-points, spin-polarised, light settings) on 4 vCPUs (Intel Xeon), summing to 1.8 min.", "r²SCAN relaxation (7 atoms, 240 k-points, 5 steps): 6 s on 16 vCPUs (AMD EPYC).", "r²SCAN single point with band energies (7 atoms, 240 k-points, bands at 372 k-points): 5 s on 16 vCPUs (AMD EPYC).", "Together these used 11 vCPU-minutes."]}}